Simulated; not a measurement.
{"formula": "CaMgPuO6", "space_group": "P-31c", "property": "spin–orbit splittings at the band edges", "method": {"name": "r²SCAN with spin–orbit coupling", "program": "dft", "known_error": "In our tests on 11 semiconductors with no atom heavier than tellurium, r²SCAN's split-off energies were typically 5% under the measured ones (in Carrier and Wei, arXiv:cond-mat/0403409), while its gaps are usually too narrow, and its spin splittings have had only one test against measurement (Sakano et al., arXiv:1205.3005)."}, "notes": ["The bands, and so the gap, were made self-consistent with spin–orbit coupling, with no atom moved.", "The crystal has an inversion, which with time reversal keeps every level twofold, so no band's spins are split.", "The remaining notes are on the crystal's structure and ground state.", "The ground state's two gaps alone don't show whether spin–orbit coupling has inverted the bands.", "Where empty 5f levels set the gap, that in r²SCAN can be far narrower than a hybrid functional's, and we haven't tested it against measurement.", "With spin–orbit coupling a gap in r²SCAN is usually too narrow, unless the bands are inverted, so it needn't be nearer the real one than the gap without."], "structure": {"cell": {"a": 5.35, "c": 9.784}, "sites": [["Ca", "2b", 0, 0, 0], ["Mg", "2c", "1/3", "2/3", 0.25], ["Pu", "2d", "2/3", "1/3", 0.25], ["O", "12i", 0.0165, 0.3696, 0.6415]], "relaxed_in": "r²SCAN", "starting_structure": "a calculated one from the Alexandria database"}, "values": {"r²SCAN_gap_without_the_coupling_eV": 0.54, "r²SCAN_gap_with_the_coupling_eV": 0.27, "valence_top_at": "Γ", "conduction_bottom_at": "Γ", "valence_spin_splitting_meV": 0, "valence_spin_splitting_coefficient_α_eV_Å": 0, "conduction_spin_splitting_meV": 0, "conduction_spin_splitting_coefficient_α_eV_Å": 0}, "ground_state": {"method": "r²SCAN", "program": "dft", "energy_above_hull_meV_per_atom": 163, "magnetic_order": "none"}, "notes_on_the_results": {"notes": ["Without the coupling, neither edge is a threefold level that lies clear of the other bands, so no split-off energy is given."]}, "run_times": {"this_property": ["r²SCAN+SOC single point with band energies (18 atoms, 75 k-points, with a search for the band edges over many further k-points): 96 s on 16 vCPUs (Intel Xeon)."]}}